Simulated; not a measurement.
{"formula": "Ce2Ti2O7", "space_group": "Fd-3m", "property": "effective masses", "method": {"name": "r²SCAN+U without spin–orbit coupling or phonons, as the bare bands' conductivity masses, averaged over each edge's carriers at 300 K", "program": "The DFT code and BoltzTraP2 26.3.1"}, "notes": ["The distance to the next band is the least at one k-point, among the states within 0.1 eV of the edge.", "The masses are averaged over magnetic domains.", "A density-of-states mass is that of one band with both spins which would hold as many carriers.", "The moments are held in their order, which a real crystal may have lost at 300 K. Another order, even of nearly the same energy, can halve or double a heavy mass.", "These masses can depend strongly on the U, and with the same U two codes differed by a quarter in one of our tests. Real carriers in such a crystal may hop as small polarons, which are left out.", "The remaining notes are on the crystal's structure and ground state.", "In our tests on UO₂, CeO₂ and CeF₃, the gap in r²SCAN+U was about 1 to 3 eV too narrow (against the measured gaps in Chen and Kaltsoyannis, J. Phys. Chem. C 126, 11426, 2022; Lukens et al., Chemical Science, 2023; and Itoh et al., Journal of Luminescence, 2009).", "r²SCAN+U can choose the wrong magnetic order, or give one to a crystal that really has none."], "caution": "Some of these results are doubtful; see the notes after them.", "values": {"electron_mass_mₑ": 1.4, "electron_density_of_states_mass_mₑ": 1.6, "effective_density_of_conduction_states_at_300_K_per_cm3": 5.1e+19, "conduction_bottom_at": "Γ", "distance_to_the_next_conduction_band_of_its_spin_eV": 0.0, "distance_to_the_conduction_bottom_of_the_other_spin_eV": 0.01, "hole_mass_mₑ": 44, "hole_density_of_states_mass_mₑ": 14, "effective_density_of_valence_states_at_300_K_per_cm3": 1.2e+21, "valence_top_at": "Γ", "distance_to_the_next_valence_band_of_its_spin_eV": 0.0, "distance_to_the_valence_top_of_the_other_spin_eV": 2.67}, "structure": {"origin_choice": 2, "cell": {"a": 10.371}, "sites": [["Ce", "16c", 0, 0, 0], ["Ti", "16d", 0.5, 0.5, 0.5], ["O", "8a", 0.125, 0.125, 0.125], ["O", "48f", 0.4263, 0.125, 0.125]], "relaxed_in": "r²SCAN+U (U = 1 eV on Ce and 1.4 eV on Ti)", "starting_structure": "a calculated one from the Materials Project"}, "ground_state": {"method": "r²SCAN+U", "program": "dft", "energy_above_hull_meV_per_atom": 14, "magnetic_order": "ferromagnetic", "kind_of_order_is_decided_in_this_method": false}, "notes_on_the_results": {"notes": ["Two bands of one spin meet at the conduction bottom, to within 5 meV.", "The gap of these bands, 0.80 eV, is well under HSE06's, 2.27, so their edges may be other states than the real ones, or have other shapes.", "The conduction band may be cerium's 4f, which r²SCAN misplaces.", "The remaining notes are on the crystal's structure and ground state.", "The crystal lies 14 meV per atom above another structure of this formula, one built by analogy with a form of La₂Ti₂O₇, in space group Cmc2_1.", "The magnetic order is undecided, since the lowest states are too close to rank with confidence."], "on_the_method": {"known_error": "We have no test on magnets or on bands as narrow as its holes', whose masses depend strongly on the functional and the U, and whose real carriers often hop as small polarons."}}, "run_times": {"this_property": ["r²SCAN+U single point with band energies, 5 runs (22 atoms, 144 k-points, spin-polarised): from 45 s (bands at 210 k-points) to 3.2 min (bands at 320 k-points) on 16 vCPUs, summing to 8.8 min.", "BoltzTraP2, band interpolation and Boltzmann transport (22 atoms, 20 bands, 307 irreducible k-points): 9 s on 4 vCPUs (AMD EPYC).", "Together these used 2.4 vCPU-hours."]}}